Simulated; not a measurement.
{"formula": "Rb3PrPm2S6", "space_group": "C2/m", "property": "relaxed structure and formation energy", "method": {"name": "r²SCAN+rVV10", "program": "our DFT code"}, "notes": ["A learned potential took the relaxation's first steps, and DFT finished it. No distortion of lower symmetry was looked for, except any that an order of spins or orbitals brings, so the crystal may be unstable against one.", "The hull is built from a list of measured and predicted phases of these elements, in the same method. Most of those were relaxed by a learned potential and then loosely by DFT, which in a few left the potential's cell as it was.", "The density takes Pm's mass number as 145.", "A label such as Rb1 counts that element's sites, in the structure's order.", "The formation energy is relative to bcc Rb, double hcp Pr, double hcp Pm and orthorhombic S₈.", "Our list of phases has no other structure of this formula, so none was compared.", "Pr and Pm are calculated as trivalent, with their 4f electrons held in the core, so those moments and levels are left out. Their PAW files are pslibrary's, regenerated with an added f projector that was set by agreement with VASP.", "Holding 4f in the core leaves false steps in formation energy from one lanthanide to the next. The energy above the hull mostly cancels these steps. A frozen 4f shell overstates the lanthanides' contraction. In our r²SCAN tests against measured cells, insulators' volumes were typically 2% too large with Pr or Nd and 1 to 2% too small with Dy to Tm, against 0.5% too large with Y, La or Lu.", "Promethium has no stable isotope, so this crystal is radioactive.", "The gap in r²SCAN+rVV10 is usually too narrow, but the 4f levels that are left out, above all Pr's and Tb's, can really lie inside a wide gap, and make the real one narrower still."], "values": {"formation_energy_eV_per_atom": -2.135, "energy_above_hull_meV_per_atom": 1, "band_gap_eV": 2.53, "gap_is_direct": false, "least_direct_gap_eV": 2.81, "density_g_per_cm3": 4.21, "volume_Å3_per_atom": 28.91, "magnetic_order_without_4f_moments": "none", "dimensions_of_bonding": 3, "is_polar": false, "nearest_neighbours_Å": {"Pm–S": 2.84, "Pr–S": 2.88, "Rb–S": 3.31}, "neighbours": {"Rb1": "6 S (2 at 3.31 and 4 at 3.34 Å) [RbS₆ octahedron, angles 77 to 103°]", "Rb2": "6 S (2 at 3.31, 2 at 3.33 and 2 at 3.34 Å) [RbS₆ octahedron, angles 77 to 103°]", "Pr": "6 S at 2.88 Å [PrS₆ octahedron, angles 85 to 95°]", "Pm": "6 S (4 at 2.84 and 2 at 2.85 Å) [PmS₆ octahedron, angles 85 to 94°]", "S1": "2 Pm at 2.84 Å, 1 Pr at 2.88 Å and 3 Rb (1 at 3.31 and 2 at 3.33 Å)", "S2": "2 Pm at 2.84 and 2.85 Å, 1 Pr at 2.88 Å and 3 Rb (1 at 3.31 and 2 at 3.34 Å)"}, "lowest_mixture_of_other_formulas": [{"formula": "RbPmS2", "space_group": "R-3m", "share_of_atoms": 0.667, "formation_energy_eV_per_atom": -2.145, "structure_is_by_analogy": true}, {"formula": "RbPrS2", "space_group": "R-3m", "share_of_atoms": 0.333, "formation_energy_eV_per_atom": -2.118, "structure_is_from": "the Materials Project"}], "energy_above_that_mixture_meV_per_atom": 1}, "structure": {"cell": {"a": 7.246, "b": 12.552, "c": 8.003, "beta": 107.57}, "sites": [["Rb", "2a", 0, 0, 0], ["Rb", "4g", 0, 0.3338, 0], ["Pr", "2d", 0, 0.5, 0.5], ["Pm", "4h", 0, 0.1666, 0.5], ["S", "4i", 0.2295, 0, 0.6998], ["S", "8j", 0.2351, 0.3315, 0.6997]], "relaxed_in": "r²SCAN+rVV10", "before_relaxation": {"source": "a calculated one from the Alexandria database", "space_group": "C2/m", "cell": {"a": 7.301, "b": 12.646, "c": 8.093, "beta": 107.5}, "sites": [["Rb", "2a", 0, 0, 0], ["Rb", "4g", 0, 0.3336, 0], ["Pr", "2d", 0, 0.5, 0.5], ["Pm", "4h", 0, 0.1667, 0.5], ["S", "4i", 0.2287, 0, 0.6969], ["S", "8j", 0.2341, 0.3316, 0.6969]]}}, "notes_on_the_results": {"notes": ["Through its 6 S, Pr shares edges with 6 Pm. Through its 6 S, Pm shares edges with 3 Pr and 3 Pm. That count leaves out Rb.", "No moments survive from a start with parallel spins.", "The band gap is indirect, from Γ to the zone-boundary point k = (0, 1, 0). The least direct gap lies at a point near k = (0.5, 0.39, −0.47). Here k is in the reciprocal axes of the conventional cell."], "on_the_method": {"known_error": "On compounds with a large volume per atom in our tests, it missed measured formation enthalpies by 0.06 eV per atom and volumes by 1.7% on average. Its competing phases and elements may have used any of our builds. Put on one zero, their energies agreed within 0.13 meV per atom in nine of ten, but about one magnetic run in fifty ended in another state."}}, "run_times": {"relaxation_and_ground_state": ["The learned potential PET-OMat, first guess at the structure, which DFT may not use (12 atoms): 9 s on 4 vCPUs (Intel Xeon).", "Our DFT code, r²SCAN+rVV10 single point (12 atoms, 30 k-points, spin-polarised): 28 s on 4 vCPUs (Intel Xeon).", "Our DFT code, r²SCAN+rVV10 single point (12 atoms, 108 k-points): 9 s on 16 vCPUs (Intel Xeon).", "Our DFT code, r²SCAN+rVV10 relaxation (12 atoms, 30 k-points, 4 steps): 7 s on 16 vCPUs (Intel Xeon).", "Our DFT code, r²SCAN+rVV10 single point with band energies, 3 runs (12 atoms, 30 k-points): from 6 s (bands at 51 k-points) to 15 s (bands at 77 k-points) on 16 vCPUs (Intel Xeon), summing to 29 s.", "Together these used 14 vCPU-minutes."]}}